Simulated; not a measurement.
{"formula": "Cu2ZnF8", "space_group": "P4/mcc", "property": "spin–orbit splittings at the band edges", "method": {"name": "r²SCAN with spin–orbit coupling", "program": "dft", "known_error": "In our tests on 11 semiconductors with no atom heavier than tellurium, r²SCAN's split-off energies were typically 5% under the measured ones (in Carrier and Wei, arXiv:cond-mat/0403409), while its gaps are usually too narrow, and its spin splittings have had only one test against measurement (Sakano et al., arXiv:1205.3005)."}, "notes": ["The bands, and so the gap, were made self-consistent with spin–orbit coupling, with no atom moved.", "The crystal has an inversion, which with time reversal keeps every level twofold, so no band's spins are split.", "The remaining notes are on the crystal's structure and ground state.", "In our tests on oxides and fluorides of Cu or Ag that is beyond divalent, the gap in r²SCAN was typically 45 to 65% narrower than HSE06's, which may itself be too wide."], "structure": {"cell": {"a": 5.22, "c": 9.495}, "sites": [["Zn", "2a", 0, 0, 0.25], ["Cu", "4e", 0, 0.5, 0], ["F", "16n", 0.1532, 0.3113, 0.1286]], "relaxed_in": "r²SCAN", "starting_structure": "a guess, made by putting other elements into a known structure and scaling its cell"}, "values": {"r²SCAN_gap_without_the_coupling_eV": 1.45, "r²SCAN_gap_with_the_coupling_eV": 1.45, "valence_top_at": "Γ", "conduction_bottom_at": "M", "valence_spin_splitting_meV": 0, "valence_spin_splitting_coefficient_α_eV_Å": 0, "conduction_spin_splitting_meV": 0, "conduction_spin_splitting_coefficient_α_eV_Å": 0}, "ground_state": {"method": "r²SCAN", "program": "dft", "energy_above_hull_meV_per_atom": 125, "magnetic_order": "none"}, "notes_on_the_results": {"notes": ["Without the coupling, neither edge is a threefold level that lies clear of the other bands, so no split-off energy is given.", "The remaining notes are on the crystal's structure and ground state.", "Another structure of this formula, one built by analogy with a form of ZnAu₂F₈, in space group P2_1/c, lies 31 meV per atom below the crystal."]}, "run_times": {"this_property": ["r²SCAN+SOC single point with band energies (22 atoms, 36 k-points, with a search for the band edges over many further k-points): 11 s on 16 vCPUs (AMD EPYC)."]}}